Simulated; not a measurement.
{"formula": "SrAs3", "space_group": "C2/m", "property": "surface energy and work function", "of": {"face": "(1 1 0)", "termination": "As, with Sr at 0.40 Å beneath it as cut"}, "method": {"name": "r²SCAN+rVV10 on a slab", "program": "dft", "known_error": "In our r²SCAN tests, work functions were 0.2 eV too low on average and up to 0.7 (37 faces of 16 crystals), and five elements' mean surface energies within 21% of measurement; compounds' are untested."}, "notes": ["The surface stress is rough: in our test on one face of a metal, it went from 0.8 to 1.9 N/m with the mesh and the thickness.", "The cut breaks 17.4 Sr–As (3.23 to 3.51 Å) and 2.9 As–As (2.47 Å) bonds per nm², for the two new faces together.", "The slab is bare and stoichiometric. A learned potential (PET-OMat) chose its cut and starting positions, from which r²SCAN+rVV10 relaxed it. A reconstruction may have been missed, and no other thickness was tried."], "structure": {"cell": {"a": 9.61, "b": 7.674, "c": 5.88, "beta": 112.77}, "sites": [["Sr", "4i", 0.1634, 0, 0.3344], ["As", "4i", 0.4962, 0, 0.7873], ["As", "8j", 0.1387, 0.2324, 0.8059]], "relaxed_in": "r²SCAN+rVV10", "starting_structure": "a calculated one from the Materials Project", "slab": {"atoms": 24, "thickness_A": 17.4, "surface_cell": {"a": 5.88, "b": 6.15, "gamma": 72.4}}}, "values": {"surface_energy_J_per_m2": 0.86, "work_function_eV": 3.84, "tensile_surface_stress_averaged_over_directions_N_per_m": 0.6, "outer_atoms_move_out_from_slab_middle_A": {"As": -0.09}}, "ground_state": {"method": "r²SCAN+rVV10", "program": "dft", "energy_above_hull_meV_per_atom": 0, "magnetic_order": "none"}, "notes_on_the_results": {"notes": ["Another cut of this face gives 0.76 J/m², as the mean of its two sides."]}, "run_times": {"this_property": ["The learned potential PET-OMat, first guess at the structure, which DFT may not use (8 atoms): 10 s on 4 vCPUs (Intel Xeon).", "The learned potential PET-OMat, screening and relaxations of candidate slabs, 3 runs (at most 112 atoms): from 48 s (1 face) to 3.9 min (12 faces) on 16 vCPUs (AMD EPYC), summing to 5.8 min.", "r²SCAN+rVV10 relaxation in a fixed cell, 6 runs (cell with vacuum): from 44 s (24 atoms, 36 k-points, 7 steps) to 3.5 min (48 atoms, 18 k-points, 7 steps) on 16 vCPUs (AMD EPYC), summing to 11 min.", "r²SCAN+rVV10 single point, 10 runs: from 14 s (8 atoms, 972 k-points) to 2.1 min (24 atoms, 90 k-points, cell with vacuum) on 16 vCPUs (AMD EPYC), summing to 11 min.", "r²SCAN+rVV10 single point with band energies, 2 runs (24 atoms, cell with vacuum): 2.4 min (72 k-points, bands at 20 k-points) and 2.8 min (90 k-points, bands at 29 k-points) on 16 vCPUs (AMD EPYC).", "Together these used 8.9 vCPU-hours.", "These runs were for 6 cuts of its faces together."]}}